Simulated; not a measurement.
{"formula": "NaMnO4", "space_group": "P2_1/c", "property": "refractive index and optical absorption", "method": {"name": "r²SCAN by independent particles, moved to HSE06's gap, without excitons, local fields, phonons or spin–orbit coupling", "program": "dft", "known_error": "In our tests on 54 crystals with direct gaps over 1.2 eV, it missed the refractive index measured below the gap by 3% on average, while Abbe numbers were about a quarter too high, and absorption near the edge was often only half the measured."}, "notes": ["The onsets share the error of HSE06's gap. In our tests on eight compounds of Cr, Fe, Co or Ni without moments, HSE06's gap was always wider than the measured one, by 0.5 to 2.3 eV, about as much as it lay above plain r²SCAN's.", "Coordinates of k are in the reciprocal axes of the conventional cell.", "The remaining notes are on the crystal's structure and ground state.", "The gap in r²SCAN is typically 20 to 30% too narrow, by our tests."], "values": {"refractive_index_at_long_wavelengths": 2.13, "electronic_permittivity": 4.54, "refractive_index_at_589_nm": 2.31, "refractive_index_at_589_nm_by_polarisation": {"at 11° from c": 2.28, "along b": 2.31, "at 48° from a": 2.33}, "birefringence_at_long_wavelengths": 0.029, "birefringence_at_589_nm": 0.043, "abbe_number": 7.4, "onset_of_direct_absorption_at_1_per_μm_eV": 3.2, "onset_above_band_gap_eV": 0.02, "onset_of_direct_absorption_at_10_per_μm_eV": 3.3, "direct_absorption_at_589_nm_per_μm": 0, "efficiency_of_an_ideal_solar_cell_0.5_μm_thick_by_direct_absorption_percent": 2.8}, "structure": {"cell": {"a": 5.683, "b": 8.348, "c": 8.902, "beta": 127.5}, "sites": [["Na", "4e", 0.0961, 0.0357, 0.3437], ["Mn", "4e", 0.4035, 0.6874, 0.6588], ["O", "4e", 0.2107, 0.6517, 0.0914], ["O", "4e", 0.2411, 0.5613, 0.4909], ["O", "4e", 0.2764, 0.2246, 0.7843], ["O", "4e", 0.4373, 0.6159, 0.8379]], "relaxed_in": "r²SCAN", "starting_structure": "a calculated one from the Materials Cloud three-dimensional crystals database, as copied in the data set Massive Atomic Diversity"}, "ground_state": {"method": "r²SCAN", "program": "dft", "energy_above_hull_meV_per_atom": 62, "magnetic_order": "none"}, "notes_on_the_results": {"notes": ["Every transition is moved up by 1.03 eV, which makes the least direct gap 3.18 eV, as in HSE06. That is also its band gap.", "The transition across r²SCAN's least direct gap, at the zone-boundary point k = (0.5, 0, 0), is weak: its Kane energy 2|p|²/m is 0.31 eV, as a mean over polarisations. That is summed over the 2 transitions within about 0.03 eV of the lowest. The first transition at that point whose mean Kane energy is 1 eV or more lies 2.72 eV higher.", "Some polarisation reaches 1 per μm at 3.18 eV, and at 3.28 eV all of them do, a spread of 0.10 eV. The first polarisation lies at 11° from a and the last nearly perpendicular to the ab plane, 87° apart.", "Up to 10 eV, the mean ε₂, smoothed by 0.1 eV, has peaks of 9.4 at 3.8 eV, 5.8 at 5.6 eV, 6.8 at 8.1 eV and 3.2 at 9.5 eV.", "Sunlight (AM1.5G) offers 1.1 mA/cm² above the band gap of 3.18 eV, of which a film 500 nm thick on a mirror, with no reflection at its front, absorbs 1.1. With only the radiative loss of a perfect absorber with that gap, a film's efficiency would be 2.8%."]}, "run_times": {"this_property": ["HSE06 single point with band energies (24 atoms, 36 k-points, bands at 6 k-points): 28 s on 16 vCPUs (AMD EPYC).", "r²SCAN single point with independent-particle optics (24 atoms, 48 k-points, 188 bands, k·p interpolation between the k-points): 96 s on 4 vCPUs (AMD EPYC).", "r²SCAN single point with independent-particle optics (24 atoms, 48 k-points, 1 k-point for the optics, 55 empty bands): 36 s on 4 vCPUs (AMD EPYC).", "Together these used 16 vCPU-minutes."]}}